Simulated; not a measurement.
{"formula": "TbB3O6", "space_group": "Pbcn", "property": "effective masses", "method": {"name": "r²SCAN without spin–orbit coupling or phonons, as the bare bands' conductivity masses, averaged over each edge's carriers at 300 K", "program": "Our DFT code and BoltzTraP2 26.3.1", "known_error": "We have no test with 4f electrons in the core, and in our tests against HSE06 with spin–orbit coupling, r²SCAN's mean masses were 8% off for the electrons of 12 semiconductors and 13% off for the holes of nine, which were mostly too light."}, "notes": ["A carrier's mass is the harmonic mean over directions.", "The distance to the next band is the least at one k-point, among the states within 0.1 eV of the edge.", "Real 4f levels, which are left out, can lie within the gap, and then take the place of a band edge.", "Coordinates of k are in the reciprocal axes of the conventional cell.", "The remaining notes are on the crystal's structure and ground state.", "A real form can lie above another if it is made at high pressure or temperature. DFT can also misrank two forms, as r²SCAN puts rutile above anatase, and hcp Co above bcc.", "Tb is calculated as trivalent, with its 4f electrons held in the core, so their moment and levels are left out. Its PAW file is pslibrary's, regenerated with an added f projector that was set by agreement with VASP.", "Tb's filled 4f level can really lie above the anions' bands, and narrow the gap greatly.", "The gap in r²SCAN is usually too narrow, unless a real 4f level lies inside it."], "caution": "The crystal's structure or ground state is in some doubt; see the notes after the results.", "values": {"electron_mass_mₑ": 1.1, "electron_masses_by_direction_mₑ": {"along c": 0.81, "along b": 1.3, "along a": 1.5}, "electron_density_of_states_mass_mₑ": 1.1, "effective_density_of_conduction_states_at_300_K_per_cm3": 2.7e+19, "conduction_bottom_at": "Γ", "distance_to_the_next_conduction_band_eV": 0.14, "hole_mass_mₑ": 2.5, "hole_masses_by_direction_mₑ": {"along c": 1.3, "along a": 3.4, "along b": 6.0}, "hole_density_of_states_mass_mₑ": 4.2, "effective_density_of_valence_states_at_300_K_per_cm3": 2.2e+20, "valence_top_at": "near k = (0.33, 0, 0)", "distance_to_the_next_valence_band_eV": 0.0}, "structure": {"cell": {"a": 8.268, "b": 6.089, "c": 7.761}, "sites": [["Tb", "4c", 0, 0.0091, 0.25], ["B", "4c", 0, 0.5118, 0.25], ["B", "8d", 0.1841, 0.3829, 0.5061], ["O", "8d", 0.0811, 0.3586, 0.3663], ["O", "8d", 0.1162, 0.3398, 0.6679], ["O", "8d", 0.1607, 0.0605, 0.9933]], "relaxed_in": "r²SCAN", "starting_structure": "a calculated one from the Materials Project"}, "ground_state": {"method": "r²SCAN", "program": "our DFT code", "energy_above_hull_meV_per_atom": 26, "magnetic_order_without_4f_moments": "none"}, "notes_on_the_results": {"notes": ["The remaining notes are on the crystal's structure and ground state.", "The crystal lies 26 meV per atom above another structure of this formula, one from the Materials Project in space group Pnma."]}, "run_times": {"this_property": ["Our DFT code, r²SCAN single point with band energies, 6 runs (40 atoms, 24 k-points): from 11 s (bands at 36 k-points) to 40 s (bands at 320 k-points) on 16 vCPUs (AMD EPYC), summing to 2.4 min.", "Our DFT code, r²SCAN single point with band energies (40 atoms, 24 k-points, bands at 1 k-point): 19 s on 4 vCPUs (AMD EPYC).", "BoltzTraP2, band interpolation and Boltzmann transport (40 atoms, 7 bands, 333 irreducible k-points): 9 s on 4 vCPUs (AMD EPYC).", "Together these used 41 vCPU-minutes."]}}